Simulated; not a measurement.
{"formula": "Ca2ZnAl3", "space_group": "Cm", "property": "optical response and colour of a metal", "method": {"name": "r²SCAN", "program": "dft", "known_error": "In our tests on 21 metals, its reflectance near 633 nm missed the measured one by 4 percentage points in the median, but by 19 to 28 in copper, TiN and AuAl₂, and in an earlier test by 38 in VN."}, "notes": ["The spectrum is that of independent particles, without local fields or spin–orbit coupling. The free electrons' damping isn't calculated, but taken as 0.1 eV. The transitions between bands are smeared by 0.1 eV, and their lifetimes, which would smooth peaks and dips, are left out.", "A reflectance is a flat surface's at normal incidence, and the colour is that of its mirror reflection in daylight. They and ε are means over polarisations. The film is free-standing and has that mean ε, and the sunlight is AM1.5G. The sphere is far smaller than the wavelength, and a value for a range is a mean over photon energy.", "The lowest plasmon is taken as the first energy at which ε₁ rises through zero with an ε₂ under 2, or under 5 if that zero is sharp. The strongest peak of energy loss can lie far higher. Over 8 eV ε₁ often grazes zero, so the plasmon can be many eV wide, and another zero could have counted. Its energy hasn't been tested against measurement."], "values": {"unscreened_plasma_energy_of_free_electrons_eV": 3.72, "least_unscreened_plasma_energy_over_polarisations_eV": 3.31, "polarisation_of_plasmon_and_onset": "in the direction in which the crystal conducts best", "lowest_plasmon_eV": 12.64, "interband_onset_eV": null, "reflectance_percent": {"450 nm": 60, "550 nm": 60, "633 nm": 59, "650 nm": 58}, "permittivity_at_633_nm": {"ε1": 2.6, "ε2": 30}, "interband_ε2": {"0.5 eV": 24, "0.75 eV": 36, "1 eV": 22, "1.25 eV": 19, "1.5 eV": 27, "2 eV": 30, "3 eV": 16, "5 eV": 4.2}, "colour_CIELAB": {"L*": 82, "a*": 0, "b*": 0, "C*": 0}, "sunlight_absorbed_by_an_opaque_piece_percent": 42, "daylight_through_a_10_nm_film_percent": 17, "width_of_hyperbolic_range_eV": 0.0, "absorption_of_a_small_sphere_in_water_um2_per_um3": {"400 to 700 nm": 12, "700 to 1350 nm": 5.0}, "mean_interband_ε2_from_800_to_2500_nm": 25}, "structure": {"cell": {"a": 10.722, "b": 4.548, "c": 7.443, "beta": 133.29}, "sites": [["Ca", "2a", 0, 0, 0], ["Ca", "2a", 0.095, 0, 0.5967], ["Zn", "2a", 0.3821, 0, 0.5723], ["Al", "2a", 0.3857, 0, 0.2001], ["Al", "2a", 0.7037, 0, 0.01], ["Al", "2a", 0.714, 0, 0.4002]], "relaxed_in": "r²SCAN", "starting_structure": "a calculated one from the Alexandria database"}, "ground_state": {"method": "r²SCAN", "program": "dft", "energy_above_hull_meV_per_atom": 13, "magnetic_order": "none"}, "notes_on_the_results": {"notes": ["The free electrons' plasma energy is 3.72 eV (4.3 along b, 3.5 at 57° from c and 3.3 at 14° from a). The plasmon is given for light polarised in the direction in which the crystal conducts best. That polarisation's ε₁ first rises through zero at 1.25 eV, but with an ε₂ of 15 that is too damped to count as a plasmon. The lowest zero that is sharp, or has little loss, is the plasmon at 12.64 eV.", "Up to 8 eV, the mean ε₂ of the transitions between bands has local peaks of 37 at 0.8 eV and 30 at 2.0 eV. For light polarised in the direction in which the crystal conducts best, the ε₂ of the transitions between bands is already over 1 at 0.3 eV, the lowest energy that is looked at, so no onset is given. A clear window, in which it stays under 1 just above the plasmon, is looked for only where the plasmon lies under 5 eV.", "At 633 nm, by axis, ε is −2.1 + 27i at 14° from c, 4.8 + 36i at 57° from a and 5.0 + 27i along b. Depending on the polarisation, the reflectance runs from 56 to 61%, a contrast of 5 points.", "The absorption of a small sphere of it in water has no strong, clear peak between 0.5 and 5 eV, but rises to 128 μm² per μm³ by 5 eV. The sphere's plasmon needs ε₁ near −3.5 and a small ε₂.", "From 0.54 eV to 1.25 eV, ε₁ is negative for one polarisation and positive for another, and that is the widest of several such stretches. But to count as hyperbolic it has to be larger in size than ε₂ in both, and no such range is 0.05 eV wide. Within that stretch it comes nearest at 0.96 eV, where ε is −15 + 22i along b and 16 + 22i at 4° from c."]}, "run_times": {"this_property": ["r²SCAN single point with independent-particle optics (6 atoms, 480 k-points, 240-point k-mesh for the optics, 69 bands, k·p interpolation between the k-points): 2.0 min on 4 vCPUs (AMD EPYC)."]}}